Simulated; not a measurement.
{"formula": "NaSr3CoO6", "space_group": "R-3c", "property": "band gap and magnetic moments under pressure", "method": {"name": "r²SCAN+U (U = 2.3 eV on Co), from cells of slightly less and more volume with the shape and atoms relaxed, at 0 K", "program": "dft", "known_error": "In our tests of r²SCAN on nine mostly stiff crystals without moments, the gap's dE/d ln V was on average 1.0 eV from the measured one and its dE/dP 7 meV per GPa, though a soft crystal's error per GPa can be many times that, and those tests say nothing of a magnet's slopes."}, "notes": ["The remaining notes are on the crystal's structure and ground state.", "In our tests on oxides, the gap in r²SCAN with a U missed measured ones by 0.5 eV on average, and was about as often too wide as too narrow.", "r²SCAN+U can choose the wrong magnetic order, or give one to a crystal that really has none."], "caution": "Some of these results are doubtful; see the notes after them.", "values": {"gap_slope_with_pressure_meV_per_GPa": -4.7, "gap_slope_with_log_volume_eV": 0.49, "least_direct_gap_slope_with_log_volume_eV": 0.18, "log_moment_slope_with_log_volume": 0.6, "hydrostatic_bulk_modulus_GPa": 103}, "structure": {"cell": {"a": 9.465, "c": 11.395}, "sites": [["Na", "6a", 0, 0, 0.25], ["Sr", "18e", 0.3608, 0, 0.25], ["Co", "6b", 0, 0, 0], ["O", "36f", 0.0207, 0.1727, 0.4037]], "relaxed_in": "r²SCAN+U (U = 2.3 eV on Co)", "starting_structure": "a guess, made by putting other elements into another crystal's structure, and relaxing or resizing it with learned potentials"}, "ground_state": {"method": "r²SCAN+U", "program": "dft", "energy_above_hull_meV_per_atom": 13, "band_gap_eV": 0.96, "magnetic_order": "antiferromagnetic"}, "notes_on_the_results": {"notes": ["With 2% less and more volume (steps of 0.02 in ln V), and the shape and atoms relaxed, in the same magnetic order, the pressure changes by +2.16 and −1.96 GPa, which is a bulk modulus of 103 GPa. Each 1% of volume changes a by 0.31% and c by 0.38%.", "The r²SCAN+U gap changes by −10 meV when squeezed and by +10 meV when stretched, so dE/d ln V is 0.49 eV and dE/dP is −4.7 meV per GPa.", "The least direct gap changes by −3 meV when squeezed and by +4 meV when stretched, so its dE/d ln V is 0.18 eV and its dE/dP is −1.7 meV per GPa.", "The integral of the spin density's size, which is 0.23 μB per atom, changes by −1.19% when squeezed and by +1.21% when stretched, so d ln m/d ln V is 0.60.", "Its elastic constants didn't settle whether the structure is mechanically stable, and these results are for it with its symmetry kept.", "A slope of under 1 eV in the volume is within the method's error, so even its sign is unsure."]}, "run_times": {"this_property": ["r²SCAN+U relaxation in a fixed cell, 5 runs (22 atoms, 128 k-points, spin-polarised): from 18 s (1 step) to 74 s (3 steps) on 16 vCPUs (Intel Xeon), summing to 3.2 min.", "r²SCAN+U single point with band energies, 3 runs (22 atoms, 128 k-points, bands at 28 k-points, spin-polarised): 18 to 55 s each on 16 vCPUs (Intel Xeon), summing to 1.7 min.", "Together these used 79 vCPU-minutes."]}}